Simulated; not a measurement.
{"formula": "Sr2Rh4InAs3", "space_group": "P-4m2", "property": "plasma frequency and Fermi velocity", "method": {"name": "r²SCAN", "program": "The DFT code and BoltzTraP2 26.3.1", "known_error": "In our tests on 28 metals, its plasma frequencies missed the measured ones by 13% in the median and were mostly too high, most of all in the magnets Fe and FeSn, at 1.7 and 2.6 times the measured."}, "notes": ["BoltzTraP2 interpolated the bands from 252 irreducible k-points. The sums over the Fermi surface are at 300 K, without spin–orbit coupling. The plasma frequency is Drude's, unscreened. All electrons are taken to have one mean free path λ, which isn't calculated. Correlations that make electrons heavier are left out."], "values": {"plasma_frequency_eV": 3.33, "rms_fermi_velocity_1e5_m_per_s": 4.42, "resistivity_times_mean_free_path_1e-16_ohm_m2": 20.9, "lowest_plasma_frequency_eV": 2.81, "highest_plasma_frequency_eV": 3.57, "resistivity_times_mean_free_path_along_best_axis_1e-16_ohm_m2": 17.9, "resistivity_times_mean_free_path_along_worst_axis_1e-16_ohm_m2": 31.6}, "structure": {"cell": {"a": 4.265, "c": 10.603}, "sites": [["Sr", "2g", 0, 0.5, 0.246], ["Rh", "1a", 0, 0, 0], ["Rh", "1b", 0.5, 0.5, 0], ["Rh", "2g", 0, 0.5, 0.6441], ["In", "1c", 0.5, 0.5, 0.5], ["As", "1d", 0, 0, 0.5], ["As", "2g", 0, 0.5, 0.8724]], "relaxed_in": "r²SCAN", "starting_structure": "a calculated one from the Alexandria database"}, "ground_state": {"method": "r²SCAN", "program": "dft", "energy_above_hull_meV_per_atom": 73, "magnetic_order": "none"}, "notes_on_the_results": {"notes": ["The plasma frequency is 3.57 eV in the ab plane and 2.81 along c, with a root mean square of 3.33. On their own k-mesh, these sums have 0.42 states per eV and atom at the Fermi level.", "The resistivity times λ is 17.9 × 10⁻¹⁶ Ω m² in the ab plane and 31.6 along c, with a harmonic mean of 20.9."]}, "run_times": {"this_property": ["r²SCAN single point with band energies (10 atoms, 256 k-points, bands at 50 k-points): 25 s on 4 vCPUs (AMD EPYC).", "r²SCAN single point with band energies, 4 runs (10 atoms, 256 k-points): from 10 s (bands at 115 k-points) to 37 s (bands at 320 k-points) on 16 vCPUs (AMD EPYC), summing to 97 s.", "BoltzTraP2, band interpolation and Boltzmann transport, 3 runs (10 atoms, 9 bands): from 4 s (50 irreducible k-points) to 4 s (252 irreducible k-points) on 4 vCPUs (AMD EPYC), summing to 12 s.", "Together these used 28 vCPU-minutes."]}}